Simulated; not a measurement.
{"formula": "BaYCuS3", "space_group": "Cmcm", "property": "band gap", "method": {"name": "HSE06, without phonons or spin–orbit coupling, but for the values that name the coupling", "program": "dft", "known_error": "In our tests on 80 compounds of Cu or Ag, HSE06 missed the measured gap by 0.35 eV on average, and was usually too narrow."}, "notes": ["Coordinates of k are in the reciprocal axes of the conventional cell."], "values": {"band_gap_eV": 2.11, "gap_type": "indirect", "valence_top_at": "Γ", "conduction_bottom_at": "zone-boundary point k = (0, 1, 0)", "least_direct_gap_eV": 2.37, "least_direct_gap_at": "zone-boundary point k = (0, 1, 0)", "band_gap_with_spin_orbit_eV": 2.11}, "structure": {"cell": {"a": 4.012, "b": 13.524, "c": 10.242}, "sites": [["Ba", "4c", 0, 0.256, 0.25], ["Y", "4a", 0, 0, 0], ["Cu", "4c", 0, 0.5321, 0.25], ["S", "4c", 0, 0.9347, 0.25], ["S", "8f", 0, 0.3687, 0.5644]], "relaxed_in": "r²SCAN", "starting_structure": "a calculated one from the Materials Project"}, "ground_state": {"method": "r²SCAN", "program": "dft", "energy_above_hull_meV_per_atom": 0, "band_gap_eV": 1.41, "magnetic_order": "none"}, "notes_on_the_results": {"notes": ["Spin–orbit coupling doesn't change the gap in r²SCAN on this structure, and so is taken not to change HSE06's."]}, "run_times": {"this_property": ["HSE06 single point with band energies (12 atoms, 81 k-points, bands at 2 k-points): 86 s on 16 vCPUs (AMD EPYC).", "r²SCAN+SOC single point with band energies (12 atoms, 48 k-points, with a search for the band edges): 3.4 min on 16 vCPUs (Intel Xeon).", "Together these used 77 vCPU-minutes.", "Of these, the runs added for a study of the band edges with spin–orbit coupling used 54 vCPU-minutes."]}}